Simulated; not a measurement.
{"formula": "MgFe2O2(BO3)", "space_group": "Pbam", "property": "magnetic ground state among collinear orders", "method": {"name": "r²SCAN+U (U = 2.5 eV on Fe)", "program": "dft", "known_error": "On oxides and halides with a U in our tests, it told rightly whether a magnet has a net moment or is an antiferromagnet in 158 of 184, missed measured ordered moments by 0.3 μB on average, and gave an order to 10 of 11 that really have none. Its competing phases and elements may have used any of our builds. Put on one zero, their energies agreed within 0.13 meV per atom in nine of ten, but about one magnetic run in fifty ended in another state."}, "notes": ["The moments are spins alone, and a site's is that within a sphere whose radius is about 0.4 of its atom's shortest bond.", "A label such as Fe1 counts that element's sites, in the structure's order.", "In our tests on oxides, the gap in r²SCAN with a U missed measured ones by 0.5 eV on average, and was about as often too wide as too narrow."], "caution": "Some of these results are doubtful; see the notes after them.", "structure": {"cell": {"a": 9.336, "b": 12.322, "c": 3.058}, "sites": [["Mg", "4g", 0.0013, 0.2769, 0], ["Fe", "2a", 0, 0, 0], ["Fe", "2d", 0, 0.5, 0.5], ["Fe", "4h", 0.2435, 0.8886, 0.5], ["B", "4h", 0.2327, 0.1427, 0.5], ["O", "4g", 0.1101, 0.8596, 0], ["O", "4g", 0.1149, 0.4203, 0], ["O", "4h", 0.1198, 0.6479, 0.5], ["O", "4h", 0.1523, 0.2373, 0.5], ["O", "4h", 0.1618, 0.0449, 0.5]], "relaxed_in": "r²SCAN+U (U = 2.5 eV on Fe)", "starting_structure": "a calculated one from the Materials Project"}, "values": {"magnetic_order": "antiferromagnetic", "kind_of_order_is_decided_in_this_method": true, "net_moment_μB_per_formula_unit": 0.0, "site_moments_μB": {"Fe1": [3.39, -3.39], "Fe2": [3.54, -3.54], "Fe3": [3.96, -3.96], "O1": [0.04, -0.04], "O4": [0.05, -0.05], "O5": [0.05, -0.05]}, "list_of_orders": [{"order": "the ground state's order (spins opposed in none of the Fe2–Fe3 pairs at 2.76 Å, all of the Fe1–Fe1 pairs at 3.05 Å, all of the Fe2–Fe3 pairs at 4.12 Å and all at 5.32 Å)", "energy_meV_per_magnetic_atom": -46}, {"order": "spins opposed in none of the Fe2–Fe3 pairs at 2.76 Å, all of the Fe1–Fe1 pairs at 3.05 Å, all of the Fe2–Fe3 pairs at 4.12 Å and half at 5.32 Å", "energy_meV_per_magnetic_atom": -44}, {"order": "spins opposed in none of the Fe2–Fe3 pairs at 2.76 Å, all of the Fe1–Fe1 pairs at 3.05 Å, all of the Fe2–Fe3 pairs at 4.12 Å and none at 5.32 Å", "energy_meV_per_magnetic_atom": -43}, {"order": "parallel spins", "energy_meV_per_magnetic_atom": 0}]}, "ground_state": {"method": "r²SCAN+U", "program": "dft", "energy_above_hull_meV_per_atom": 0}, "notes_on_the_results": {"notes": ["By their coarse meshes of k-points, the list's energies can be several meV off.", "Spins are parallel out to 2.76 Å, and opposed in all of the Fe1–Fe1 pairs at 3.06 Å and in all of the Fe2–Fe2 pairs at 3.06 Å. The pairs that O bridges at over 140° are Fe–O–Fe at 4.12 Å (162°), all opposed.", "This is the lowest state found from 52 collinear starts. The list's distances and energies, per Fe, are from rougher runs with fewer k-points, on the structure relaxed from parallel spins. With the two compared states relaxed and with the full k-points, this state lies 47 meV per Fe below parallel spins. The list leaves out further states, from −17.7 up.", "In its magnetic order, a distortion shifts atoms by up to 0.02 Å, which is averaged out in the structure that is given.", "The electrons with a U may settle in several states, and this is the lowest that a search found in this cell."]}}